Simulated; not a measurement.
{"formula": "Ba2In7Ga", "space_group": "P-4m2", "property": "Bader charges", "method": {"name": "r²SCAN, with Bader's analysis of the density", "program": "our DFT code", "known_error": "In our tests on over 100 crystals, our DFT code's and VASP's mean charges of an element differed by 0.01 e in the median, and by about 0.3 e at most, in perchlorates, where our DFT code's match a calculation with all the electrons."}, "notes": ["Sites are numbered by element in the order of the structure's list, and are given only where an element's atoms differ by 0.05 e or more.", "A Bader charge is not an oxidation state: in a salt it's usually smaller, and in an alloy it also counts how the atoms share the space.", "Our own script averages the atoms' charges, and gives any maximum of the density on a bond between two like atoms of a non-metal or metalloid to those atoms.", "Electrons between the atoms, as in an electride, count as an atom's unless the density has a maximum there."], "structure": {"cell": {"a": 4.977, "c": 11.895}, "sites": [["Ba", "2g", 0, 0.5, 0.2581], ["In", "1a", 0, 0, 0], ["In", "1b", 0.5, 0.5, 0], ["In", "1c", 0.5, 0.5, 0.5], ["In", "2g", 0, 0.5, 0.6243], ["In", "2g", 0, 0.5, 0.8629], ["Ga", "1d", 0, 0, 0.5]], "relaxed_in": "r²SCAN", "starting_structure": "a calculated one from the Alexandria database"}, "values": {"mean_charges_e": {"Ba": 1.27, "In": -0.31, "Ga": -0.36}, "charges_of_unlike_sites_e": {"In1": -0.23, "In2": -0.23, "In3": -0.25, "In4": -0.34, "In5": -0.4}, "mean_basin_volumes_Å3": {"Ba": 30.0, "In": 29.8, "Ga": 26.0}}, "ground_state": {"method": "r²SCAN", "program": "our DFT code", "energy_above_hull_meV_per_atom": 16, "magnetic_order": "none"}, "run_times": {"this_property": ["Our DFT code, r²SCAN single point with Bader charges (10 atoms, 294 k-points): 38 s on 4 vCPUs (AMD EPYC)."]}}